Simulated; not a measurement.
{"formula": "SrScPO", "space_group": "Pmc2_1", "property": "refractive index and optical absorption", "method": {"name": "r²SCAN by independent particles, moved to HSE06's gap, without excitons, local fields, phonons or spin–orbit coupling", "program": "dft", "known_error": "In our tests on 54 crystals with direct gaps over 1.2 eV, it missed the refractive index measured below the gap by 3% on average, while Abbe numbers were about a quarter too high, and absorption near the edge was often only half the measured."}, "notes": ["The onsets share the error of HSE06's gap. In our tests on 150 semiconductors to which it gave 1 to 4 eV, HSE06 missed the measured gap by 0.3 eV on average, and was up to about 1 eV too narrow in ionic ones.", "Coordinates of k are in the reciprocal axes of the conventional cell.", "The remaining notes are on the crystal's structure and ground state.", "The gap in r²SCAN is typically 20 to 30% too narrow, by our tests."], "structure": {"cell": {"a": 4.506, "b": 6.892, "c": 6.12}, "sites": [["Sr", "2a", 0, 0.2145, 0], ["Sc", "2b", 0.5, 0.3797, 0.4102], ["P", "2a", 0, 0.231, 0.5066], ["O", "2b", 0.5, 0.3726, 0.0792]], "relaxed_in": "r²SCAN", "starting_structure": "a calculated one from the Open Quantum Materials Database"}, "values": {"refractive_index_at_long_wavelengths": 2.36, "electronic_permittivity": 5.55, "refractive_index_at_589_nm": 2.62, "refractive_index_at_589_nm_by_polarisation": {"along a": 2.89, "along b": 2.46, "along c": 2.47}, "birefringence_at_long_wavelengths": 0.29, "birefringence_at_589_nm": 0.436, "abbe_number": null, "onset_of_direct_absorption_at_1_per_μm_eV": 2.47, "onset_above_band_gap_eV": 0.26, "onset_of_direct_absorption_at_10_per_μm_eV": 2.95, "direct_absorption_at_589_nm_per_μm": 0, "efficiency_of_an_ideal_solar_cell_0.5_μm_thick_by_direct_absorption_percent": 12.0}, "ground_state": {"method": "r²SCAN", "program": "dft", "energy_above_hull_meV_per_atom": 105, "magnetic_order": "none"}, "notes_on_the_results": {"notes": ["Every transition is moved up by 0.49 eV, which makes the least direct gap 2.27 eV, as in HSE06. The band gap in HSE06 is 2.21 eV, and without phonons nothing is absorbed between the two.", "The transition across r²SCAN's least direct gap, at the zone-boundary point k = (0.5, 0, 0), is forbidden or nearly so: its Kane energy 2|p|²/m is under 0.01 eV. The first transition at that point whose mean Kane energy is 1 eV or more lies 0.69 eV higher.", "Some polarisation reaches 1 per μm at 2.40 eV, and at 2.58 eV all of them do, a spread of 0.18 eV. By axis, it is first reached at 2.49 eV along a, 2.58 eV along b and 2.40 eV along c.", "Up to 9 eV, the mean ε₂, smoothed by 0.1 eV, has peaks of 6.4 at 3.5 eV, 7.8 at 4.6 eV and 4.8 at 7.3 eV.", "The mean index rises by 0.3435 from 656 to 486 nm, for an Abbe number of 4.7, which doesn't count, since the crystal absorbs at or near those wavelengths.", "Sunlight (AM1.5G) offers 10.4 mA/cm² above the band gap of 2.21 eV, of which a film 500 nm thick on a mirror, with no reflection at its front, absorbs 6.8 by direct transitions. With only the radiative loss of a perfect absorber with that gap, a film's efficiency would be 12.0%."]}, "run_times": {"this_property": ["HSE06 single point with band energies (8 atoms, 54 k-points, bands at 2 k-points): 13 s on 16 vCPUs (AMD EPYC).", "r²SCAN single point with independent-particle optics (8 atoms, 90 k-points, 45-point k-mesh for the optics, 88 bands, k·p interpolation between the k-points): 42 s on 4 vCPUs (AMD EPYC).", "r²SCAN single point with independent-particle optics (8 atoms, 90 k-points, 1 k-point for the optics, 35 empty bands): 17 s on 4 vCPUs (AMD EPYC).", "Together these used 7.4 vCPU-minutes."]}}